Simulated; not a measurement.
{"formula": "B4C", "space_group": "Cm", "property": "Seebeck coefficient against doping and temperature", "of": {"carriers": "holes"}, "method": {"name": "Boltzmann equation at a constant relaxation time, on r²SCAN's bands with spin–orbit coupling", "program": "The DFT code and BoltzTraP2 26.3.1", "known_error": "In our only tests with gaps over 1 eV in r²SCAN, on three oxides and TiCoSb, whose gaps reach 2.2 eV, it fell short of all 14 measured coefficients, typically by a third."}, "notes": ["BoltzTraP2 interpolated the bands from 640 k-points that symmetry leaves distinct, and misses further points near the edges by about 1 meV.", "Each mass is that of one parabolic band with as many holes and the same conductivity or Seebeck coefficient.", "The values without an axis are for grains of all orientations side by side. In so low a symmetry the axes are the conductivity's principal ones, which are found anew at each doping and temperature.", "While one sign of carrier conducts, the coefficient depends on how the relaxation time changes with energy, and not on its length. The second set of values has scattering in proportion to the density of states, which in doped crystals missed measurements by more, nearly always falling short, and sometimes had the wrong sign.", "Doping only moves the Fermi level in the static crystal's bands, which is crude at 10²¹ per cm³. Phonon drag and polarons are left out, and whether the crystal can be so doped or so heated isn't calculated.", "The remaining notes are on the crystal's structure and ground state.", "The gap in r²SCAN is typically 20 to 30% too narrow, by our tests."], "caution": "Some of these results are doubtful; see the notes after them.", "structure": {"cell": {"a": 8.753, "b": 5.594, "c": 5.045, "beta": 118.8}, "sites": [["B", "2a", 0, 0, 0], ["B", "2a", 0.1852, 0, 0.6568], ["B", "2a", 0.3834, 0, 0.6312], ["B", "2a", 0.6939, 0, 0.8083], ["B", "4b", 0.0249, 0.1625, 0.324], ["B", "4b", 0.1327, 0.2568, 0.1185], ["B", "4b", 0.2509, 0.2543, 0.5141], ["B", "4b", 0.3566, 0.161, 0.304], ["C", "2a", 0.1965, 0, 0.9944], ["C", "2a", 0.5729, 0, 0.9232], ["C", "2a", 0.8177, 0, 0.701]], "relaxed_in": "r²SCAN", "starting_structure": "a calculated one from the Alexandria database"}, "values": {"net_doping_per_cm3": [1e+18, 1e+19, 1e+20, 1e+21], "seebeck_coefficient_microvolt_per_K": {"300 K": [435, 242, 88, 59], "600 K": [547, 352, 185, 106], "900 K": [645, 449, 269, 145]}, "seebeck_coefficient_with_scattering_by_density_of_states_microvolt_per_K": {"300 K": [385, 197, 53, 13], "600 K": [473, 277, 98, 4], "900 K": [532, 335, 148, 20]}, "seebeck_coefficient_by_axis_microvolt_per_K": {"best conducting": {"300 K": [434, 241, 87, 63], "600 K": [551, 356, 192, 110], "900 K": [654, 458, 279, 146]}, "second": {"300 K": [437, 244, 89, 54], "600 K": [545, 350, 179, 104], "900 K": [641, 444, 264, 148]}, "third": {"300 K": [436, 244, 87, 45], "600 K": [540, 344, 169, 92], "900 K": [623, 427, 244, 131]}}, "conductivity_over_relaxation_time_1e18_per_ohm_m_s": {"300 K": [0.049, 0.49, 4.7, 37], "600 K": [0.046, 0.46, 4.4, 35], "900 K": [0.041, 0.41, 3.9, 32]}, "conductivity_over_relaxation_time_by_axis_1e18_per_ohm_m_s": {"best conducting": {"300 K": [0.076, 0.76, 7.1, 67], "600 K": [0.072, 0.71, 6.9, 63], "900 K": [0.066, 0.66, 6.4, 57]}, "second": {"300 K": [0.048, 0.48, 4.7, 32], "600 K": [0.045, 0.45, 4.3, 31], "900 K": [0.04, 0.39, 3.8, 30]}, "third": {"300 K": [0.022, 0.22, 2.1, 11], "600 K": [0.02, 0.2, 1.9, 11], "900 K": [0.017, 0.17, 1.6, 10]}}, "fermi_level_below_the_valence_band_top_eV": {"300 K": [-0.07, 0.0, 0.11, 0.33], "600 K": [-0.19, -0.07, 0.08, 0.31], "900 K": [-0.35, -0.17, 0.02, 0.28]}, "conductivity_mass_in_electron_masses": {"300 K": [0.58, 0.58, 0.61, 0.77], "600 K": [0.61, 0.62, 0.65, 0.81], "900 K": [0.69, 0.69, 0.72, 0.88]}, "seebeck_mass_in_electron_masses": {"300 K": [0.64, 0.64, 0.66, 2.0], "600 K": [0.76, 0.77, 0.9, 1.9], "900 K": [1.1, 1.1, 1.2, 1.9]}, "highest_power_factor_over_relaxation_time_1e10_W_per_m_K2_s": {"300 K": 13, "600 K": 39, "900 K": 68}, "doping_at_that_power_factor_per_cm3": {"300 K": 8e+20, "600 K": 1e+21, "900 K": 1e+21}, "seebeck_coefficient_at_that_power_factor_microvolt_per_K": {"300 K": 66, "600 K": 106, "900 K": 145}, "with_a_coefficient_of_at_least_100_microvolt_per_K": {"highest_power_factor_over_relaxation_time_1e10_W_per_m_K2_s": {"300 K": 3.7}, "doping_at_that_power_factor_per_cm3": {"300 K": 5e+19}, "seebeck_coefficient_at_that_power_factor_microvolt_per_K": {"300 K": 130}}, "gap_of_these_bands_eV": 3.22}, "ground_state": {"method": "r²SCAN", "program": "dft", "energy_above_hull_meV_per_atom": 0, "magnetic_order": "none"}, "notes_on_the_results": {"notes": ["The bands have a gap of 3.22 eV, against a gap of 3.22 eV without spin–orbit coupling.", "Within 0.3 eV of their top, the valence bands have maxima at the zone-boundary point k = (1, 0, 0) (one valley) and at Γ (one valley, 0.25 eV lower). Here k is in the reciprocal axes of the conventional cell. Valleys with a barrier of under 15 meV between them count as one.", "The highest power factor is sought among the dopings of 10¹⁷ to 10²¹ per cm³ that give the coefficient the carriers' own sign, and leave the Fermi level within 0.5 eV of the gap. At 600 and 900 K it is still rising at one of those limits. At 300 K its coefficient is under 100 μV/K in size, so the carriers' own conduction of heat would leave a poor thermoelectric."]}, "run_times": {"this_property": ["r²SCAN+SOC single point with band energies, 3 runs (15 atoms, 80 k-points): from 32 s (bands at 258 k-points) to 36 s (bands at 116 k-points) on 16 vCPUs, summing to 1.7 min.", "BoltzTraP2, band interpolation and Boltzmann transport (15 atoms, 7 bands, 640 irreducible k-points): 17 s on 4 vCPUs (AMD EPYC).", "BoltzTraP2, band interpolation and search for valleys (15 atoms, 7 bands, 640 irreducible k-points): 11 s on 4 vCPUs (AMD EPYC).", "Together these used 29 vCPU-minutes."]}}